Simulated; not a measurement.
{"series": "Ions by the loss of SiH3 from InMeₙ(SiH3), in the gas", "what_changes": "the number of Me ligands, n", "about": "These values are gathered from the members' own records, and the series may have further members that aren't given here. A pair of members is compared in the methods that have both. The methods disagree on it if two put it in opposite orders, each by more than any stated margin, and it's otherwise too close to tell if one is within that margin. Signs are counted likewise. A percentage is null where the mean size is within the margin. Agreement between methods doesn't show that they're right.", "quantities": [{"quantity": "the threshold at 0 K of dissociative attachment, with the electron on what is lost, in eV", "methods_and_checks": ["A threshold is the least energy that an electron has to bring for the parts at rest, with no barrier or resonance calculated, and a negative one means that the step gives out energy. Single points in PySCF, in a triple-zeta basis with diffuse functions (quadruple zeta for CCSD(T)), on ωB97X-D3(BJ) structures, with a shared spin–orbit shift and, unless the value is vertical, zero-point energy. A member may never have been made. Each ion has the lowest form that any start reached. Other isomers weren't searched for, and may lie lower. Thresholds of attachment aren't checked against measurements."], "members": [{"member": "e⁻ + In(SiH3) → In + SiH3⁻", "ωB97M-V": 0.62, "PBE0-D3(BJ)": 0.71, "r²SCAN-D4": 0.65, "B2GP-PLYP-D3(BJ)": 0.82, "CCSD(T)": 0.65}, {"member": "e⁻ + InMe(SiH3) → InMe + SiH3⁻", "ωB97M-V": -0.32, "PBE0-D3(BJ)": -0.17, "r²SCAN-D4": -0.14, "B2GP-PLYP-D3(BJ)": -0.18, "CCSD(T)": -0.36}, {"member": "e⁻ + InMe2(SiH3) → InMe2 + SiH3⁻", "ωB97M-V": 1.26, "PBE0-D3(BJ)": 1.28, "r²SCAN-D4": 1.19, "B2GP-PLYP-D3(BJ)": 1.41, "CCSD(T)": 1.29}], "agreement": {"margin": 0.05, "all methods": {"on_each_member's_sign": {"agree": 3, "disagree": 0}, "on_each_pair's_order": {"agree": 3, "disagree": 0}}, "PBE0-D3(BJ) against ωB97M-V": {"on_each_member's_sign": {"agree": 3, "disagree": 0}, "on_each_pair's_order": {"agree": 3, "disagree": 0}, "mean_difference": 0.0867, "mean_absolute_difference_as_percent_of_the_mean_size": 11.8, "mean_absolute_difference_in_changes_between_members_as_percent_of_their_mean_size": 8.2}, "r²SCAN-D4 against ωB97M-V": {"on_each_member's_sign": {"agree": 3, "disagree": 0}, "on_each_pair's_order": {"agree": 3, "disagree": 0}, "mean_difference": 0.0467, "mean_absolute_difference_as_percent_of_the_mean_size": 12.7, "mean_absolute_difference_in_changes_between_members_as_percent_of_their_mean_size": 15.8}, "B2GP-PLYP-D3(BJ) against ωB97M-V": {"on_each_member's_sign": {"agree": 3, "disagree": 0}, "on_each_pair's_order": {"agree": 3, "disagree": 0}, "mean_difference": 0.163, "mean_absolute_difference_as_percent_of_the_mean_size": 22.3, "mean_absolute_difference_in_changes_between_members_as_percent_of_their_mean_size": 3.8}, "CCSD(T) against ωB97M-V": {"on_each_member's_sign": {"agree": 3, "disagree": 0}, "on_each_pair's_order": {"agree": 3, "disagree": 0}, "mean_difference": 0.00667, "mean_absolute_difference_as_percent_of_the_mean_size": 4.5, "mean_absolute_difference_in_changes_between_members_as_percent_of_their_mean_size": 4.4}}}, {"quantity": "the threshold at 0 K of dissociative ionisation, in eV", "methods_and_checks": ["A threshold is the least energy that an electron has to bring for the parts at rest, with no barrier or resonance calculated, and a negative one means that the step gives out energy. Single points in PySCF, in a triple-zeta basis with diffuse functions (quadruple zeta for CCSD(T)), on ωB97X-D3(BJ) structures, with a shared spin–orbit shift and, unless the value is vertical, zero-point energy. A member may never have been made. Each ion has the lowest form that any start reached. Other isomers weren't searched for, and may lie lower. The check that follows covers only the members that are marked as within it. On 16 measured thresholds of dissociative ionisation (of halomethanes, three hydrides and three carbonyls), ωB97M-V is off by a mean of 0.25 eV (2.1%), which passes the limit of 3% that was set beforehand, as do its trends."], "members": [{"member": "e⁻ + In(SiH3) → In⁺ + SiH3 + 2 e⁻", "ωB97M-V": 7.83, "PBE0-D3(BJ)": 7.85, "r²SCAN-D4": 7.83, "B2GP-PLYP-D3(BJ)": 7.8, "CCSD(T)": 7.77}, {"member": "e⁻ + InMe(SiH3) → InMe⁺ + SiH3 + 2 e⁻", "ωB97M-V": 8.54, "PBE0-D3(BJ)": 8.44, "r²SCAN-D4": 8.39, "B2GP-PLYP-D3(BJ)": 8.38, "CCSD(T)": 8.44}, {"member": "e⁻ + InMe2(SiH3) → InMe2⁺ + SiH3 + 2 e⁻", "ωB97M-V": 8.53, "PBE0-D3(BJ)": 8.41, "r²SCAN-D4": 8.36, "B2GP-PLYP-D3(BJ)": 8.44, "CCSD(T)": 8.52}], "agreement": {"margin": 0.05, "all methods": {"on_each_member's_sign": {"agree": 3, "disagree": 0}, "on_each_pair's_order": {"agree": 2, "disagree": 0, "too_close_to_tell": 1}}, "PBE0-D3(BJ) against ωB97M-V": {"on_each_member's_sign": {"agree": 3, "disagree": 0}, "on_each_pair's_order": {"agree": 2, "disagree": 0, "too_close_to_tell": 1}, "mean_difference": -0.0667, "mean_absolute_difference_as_percent_of_the_mean_size": 1.0, "mean_absolute_difference_in_changes_between_members_as_percent_of_their_mean_size": 19.7}, "r²SCAN-D4 against ωB97M-V": {"on_each_member's_sign": {"agree": 3, "disagree": 0}, "on_each_pair's_order": {"agree": 2, "disagree": 0, "too_close_to_tell": 1}, "mean_difference": -0.107, "mean_absolute_difference_as_percent_of_the_mean_size": 1.3, "mean_absolute_difference_in_changes_between_members_as_percent_of_their_mean_size": 23.9}, "B2GP-PLYP-D3(BJ) against ωB97M-V": {"on_each_member's_sign": {"agree": 3, "disagree": 0}, "on_each_pair's_order": {"agree": 2, "disagree": 0, "too_close_to_tell": 1}, "mean_difference": -0.0933, "mean_absolute_difference_as_percent_of_the_mean_size": 1.1, "mean_absolute_difference_in_changes_between_members_as_percent_of_their_mean_size": 18.3}, "CCSD(T) against ωB97M-V": {"on_each_member's_sign": {"agree": 3, "disagree": 0}, "on_each_pair's_order": {"agree": 2, "disagree": 0, "too_close_to_tell": 1}, "mean_difference": -0.0567, "mean_absolute_difference_as_percent_of_the_mean_size": 0.7, "mean_absolute_difference_in_changes_between_members_as_percent_of_their_mean_size": 12.7}}}, {"quantity": "the threshold at 0 K of dissociative attachment, with the electron on what remains, in eV", "methods_and_checks": ["A threshold is the least energy that an electron has to bring for the parts at rest, with no barrier or resonance calculated, and a negative one means that the step gives out energy. Single points in PySCF, in a triple-zeta basis with diffuse functions (quadruple zeta for CCSD(T)), on ωB97X-D3(BJ) structures, with a shared spin–orbit shift and, unless the value is vertical, zero-point energy. A member may never have been made. Each ion has the lowest form that any start reached. Other isomers weren't searched for, and may lie lower. Thresholds of attachment aren't checked against measurements."], "members": [{"member": "e⁻ + In(SiH3) → In⁻ + SiH3", "note": "One determinant may give only part of the spin–orbit lowering of the free In⁻, so thresholds that produce it may be too high.", "ωB97M-V": 1.83, "PBE0-D3(BJ)": 1.65, "r²SCAN-D4": 1.47, "B2GP-PLYP-D3(BJ)": 1.84, "CCSD(T)": 1.72}, {"member": "e⁻ + InMe(SiH3) → InMe⁻ + SiH3", "ωB97M-V": 1.03, "PBE0-D3(BJ)": 0.93, "r²SCAN-D4": 0.83, "B2GP-PLYP-D3(BJ)": 0.96, "CCSD(T)": 0.86}, {"member": "e⁻ + InMe2(SiH3) → InMe2⁻ + SiH3", "ωB97M-V": 1.48, "PBE0-D3(BJ)": 1.44, "r²SCAN-D4": 1.29, "B2GP-PLYP-D3(BJ)": 1.42, "CCSD(T)": 1.34}], "agreement": {"margin": 0.05, "all methods": {"on_each_member's_sign": {"agree": 3, "disagree": 0}, "on_each_pair's_order": {"agree": 3, "disagree": 0}}, "PBE0-D3(BJ) against ωB97M-V": {"on_each_member's_sign": {"agree": 3, "disagree": 0}, "on_each_pair's_order": {"agree": 3, "disagree": 0}, "mean_difference": -0.107, "mean_absolute_difference_as_percent_of_the_mean_size": 7.4, "mean_absolute_difference_in_changes_between_members_as_percent_of_their_mean_size": 17.5}, "r²SCAN-D4 against ωB97M-V": {"on_each_member's_sign": {"agree": 3, "disagree": 0}, "on_each_pair's_order": {"agree": 3, "disagree": 0}, "mean_difference": -0.25, "mean_absolute_difference_as_percent_of_the_mean_size": 17.3, "mean_absolute_difference_in_changes_between_members_as_percent_of_their_mean_size": 21.3}, "B2GP-PLYP-D3(BJ) against ωB97M-V": {"on_each_member's_sign": {"agree": 3, "disagree": 0}, "on_each_pair's_order": {"agree": 3, "disagree": 0}, "mean_difference": -0.04, "mean_absolute_difference_as_percent_of_the_mean_size": 3.2, "mean_absolute_difference_in_changes_between_members_as_percent_of_their_mean_size": 10.0}, "CCSD(T) against ωB97M-V": {"on_each_member's_sign": {"agree": 3, "disagree": 0}, "on_each_pair's_order": {"agree": 3, "disagree": 0}, "mean_difference": -0.14, "mean_absolute_difference_as_percent_of_the_mean_size": 9.7, "mean_absolute_difference_in_changes_between_members_as_percent_of_their_mean_size": 7.5}}}]}